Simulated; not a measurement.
{"material": "amorphous SiO₂/largely crystalline HfO₂ with an oxide layer of 75% Ta and 25% Gd", "family": "dipole layers between amorphous silica and largely crystalline hafnia", "design": {"dopant": "Gd", "codopant": "Ta", "share": 75}, "added_cations_1e14_per_cm2": {"Gd": 1.81, "Ta": 5.44}, "method": "Learned potentials made this structure. NEP89 quenched the two films, and PET-MAD relaxed them, and then, with every mass set to 25 u, melted the middle of the stack at 5000 K, held it at 3200 K for 4.5 ps, cooled it to 1400 K in 9 ps and then to 100 K, and relaxed it. r²SCAN in VASP at 420 eV (PAW, Γ point, dipole correction) then relaxed it for up to 12 steps, towards 0.12 eV/Å. Atoms tagged 0 stayed where the potentials put them, and those tagged 2 moved as one body. A threshold shift is the vacuum step of a blank, which is the same stack with a layer of HfO₂, less this stack's. The learned potential is poor for open 4f shells, so it melted Y in place of Gd, and only the DFT relaxation tells the two apart. There Gd is trivalent, with its 4f electrons held in the core, so their levels are left out of the gap. Our DFT code has no PAW file of Eu, Gd or Yb with 4f in the core, so VASP calculated these cells. The undoped ones are our DFT code's.", "check_against_measurements": "This method missed its check: for six elements, differences between mean shifts were 0.32 V off, where 0.25 was allowed and predicting no change gives 0.44. That supports a large change's direction, and not its size. The other quantities are unchecked. Measured with Gd alone, in other stacks: about −0.35 V from a cap of unknown dose, though +0.11 V without the gate's silicon overlayer (Caraveo-Frescas et al., Applied Physics Letters, 2012).", "limits": "There is no silicon channel, gate metal or fixed charge, and the layer was put at the interface by hand. The potentials have no explicit long-range electrostatics. PET-MAD's energies favour large dipoles more than r²SCAN's do, so it probably exaggerates differences between layers. The slab's free faces can set its gap. The melt's height is fixed by an assumed volume for each oxide, which the added thickness mostly repeats.", "note": "This is one small glass. Its step scatters from glass to glass by 0.6 to 1.2 V, depending on the layer, so only the mean of many is a prediction. A state's shares are of its weight inside VASP's PAW spheres, and another division would give other shares.", "zero_of_the_shifts": "The blank only adds HfO₂ to HfO₂, which should shift nothing, yet its vacuum step lies 0.26 ± 0.05 V from that of the stack with no layer, for an unknown cause. So the zero of these shifts is unsure by about that much, and those from the blank were mostly more negative than the measured ones. This layer's mean shift is negative from the blank and positive from the stack with no layer, so the calculation doesn't show which way it moves a threshold.", "threshold_shift_of_all_cells_V": {"mean": -0.2, "standard_error": 0.069, "cells": 125, "mean_from_the_stack_with_no_layer": 0.067}, "r2SCAN": {"vacuum_step_hafnia_less_silica_eV": -1.656, "slab_gap_eV": 3.936, "highest_filled_state_shares": {"O": 0.96, "Si": 0.0, "Hf": 0.01, "Ta": 0.01, "Gd": 0.02}, "lowest_empty_state_shares": {"O": 0.15, "Si": 0.0, "Hf": 0.24, "Ta": 0.61, "Gd": 0.0}, "threshold_shift_V": -0.047, "largest_force_left_eV_per_angstrom": 0.16, "dopants": {"Gd": {"effective_coordination_number": 4.81, "oxygen_bond_angstrom": 2.266, "share_of_its_oxygens_on_Si": 0.4, "share_of_its_oxygens_on_Hf": 0.3}, "Ta": {"effective_coordination_number": 5.21, "oxygen_bond_angstrom": 1.956, "share_of_its_oxygens_on_Si": 0.33, "share_of_its_oxygens_on_Hf": 0.37}}, "Si_O_Si_bridges": 42, "oxygens_on_one_Si": 12, "O_O_bonds": 0}, "structure_from_the_learned_potentials": {"cell_angstrom": [10.5, 10.5, 30.0], "elements": "O O O O O Si Si Si Si O Si Si O O O O O O O O Si Si O O Si Si O O O O Si O O Si Si O O Si O O Si Si Si Si O Si O O O O O O Si Si O O O Si O O O O O Si O O O O O Si O O Hf O Hf Hf Hf Hf O O O O O O O O O O O Hf O O O O O O O O O O O O O O Hf Hf Hf O O O O O Hf Hf Hf O O O O O Hf Hf Hf Hf Hf Hf O Hf O Hf Hf O O O O O Hf Hf O O Hf O O O O Ta O O O Ta O O O Gd Ta O O O Ta O O Gd O O O Ta O O O Ta", "tags": "01101001111001001110010101100011110000111111101110000111000000000011100122111121112121122122212112121221121221212121121212212222112211112122211211111111111111111111111111", "positions_angstrom": [[1.5, 6.109, 8.81], [0.192, 1.388, 11.891], [9.383, 9.611, 12.136], [9.453, 1.032, 5.484], [0.014, 8.608, 15.122], [4.208, 8.184, 6.489], [9.647, 2.476, 6.278], [9.555, 7.432, 15.792], [9.665, 8.071, 11.689], [3.898, 9.294, 10.815], [7.441, 4.011, 9.745], [3.072, 6.487, 8.677], [7.533, 4.379, 8.18], [9.673, 4.516, 12.545], [8.498, 3.562, 5.865], [2.8, 2.696, 7.803], [2.238, 1.486, 10.121], [0.979, 3.655, 10.838], [5.608, 7.406, 11.709], [9.347, 2.106, 7.842], [7.524, 4.675, 6.593], [10.025, 4.337, 10.96], [7.769, 8.031, 7.922], [6.184, 3.089, 12.541], [6.704, 9.218, 7.952], [0.09, 6.819, 9.175], [8.251, 7.262, 11.821], [3.265, 4.152, 5.718], [8.193, 6.123, 6.209], [9.105, 8.671, 5.682], [1.502, 2.205, 11.378], [4.071, 3.941, 14.102], [9.252, 0.469, 9.937], [6.58, 1.969, 11.487], [9.963, 10.041, 5.995], [0.976, 9.902, 5.476], [5.645, 8.907, 6.767], [2.952, 1.328, 8.667], [5.617, 0.675, 11.303], [2.472, 2.411, 12.651], [6.876, 6.379, 11.807], [4.055, 7.757, 11.342], [9.327, 0.605, 11.523], [2.64, 3.199, 14.082], [9.875, 5.656, 10.043], [2.338, 2.895, 6.246], [8.005, 1.362, 12.026], [3.6, 6.713, 10.19], [6.936, 5.314, 10.588], [3.351, 7.867, 7.842], [0.69, 3.065, 6.114], [9.98, 10.101, 7.617], [4.397, 5.188, 6.356], [4.988, 10.274, 10.123], [5.992, 9.22, 9.404], [6.605, 5.692, 13.279], [5.934, 4.643, 6.153], [2.359, 10.478, 6.091], [3.961, 5.355, 7.925], [3.424, 9.337, 5.669], [2.252, 0.192, 7.723], [2.692, 1.472, 5.496], [4.458, 0.77, 8.931], [8.807, 7.499, 6.815], [10.143, 7.243, 7.678], [4.354, 6.725, 5.742], [10.336, 8.08, 10.178], [8.854, 3.444, 10.322], [6.531, 2.699, 10.012], [9.003, 0.622, 8.399], [7.481, 0.161, 7.969], [0.314, 7.478, 12.661], [3.989, 5.003, 24.096], [5.139, 3.252, 24.521], [8.151, 4.945, 20.373], [2.751, 1.395, 20.381], [7.97, 1.454, 20.405], [0.225, 3.344, 18.597], [10.388, 3.262, 24.524], [10.011, 1.622, 17.455], [1.58, 3.2, 20.852], [2.073, 8.118, 18.506], [2.696, 3.26, 24.471], [6.824, 3.401, 20.802], [5.459, 5.004, 22.707], [1.71, 4.927, 18.714], [9.257, 2.89, 19.959], [5.458, 8.505, 22.704], [10.385, 10.261, 24.519], [5.84, 6.859, 18.786], [7.943, 10.26, 24.47], [7.985, 8.509, 22.513], [5.46, 1.507, 22.702], [7.056, 6.729, 20.738], [2.694, 10.257, 24.467], [1.956, 6.735, 20.762], [9.107, 10.44, 19.987], [2.738, 1.512, 22.512], [2.247, 10.324, 16.427], [2.736, 8.511, 22.507], [4.595, 5.266, 19.349], [5.136, 10.256, 24.517], [5.133, 6.754, 24.519], [6.928, 8.658, 18.844], [3.226, 1.489, 17.118], [1.324, 10.262, 22.994], [0.536, 6.709, 18.916], [7.987, 5.008, 22.515], [10.384, 6.758, 24.521], [1.394, 4.259, 14.216], [7.942, 6.762, 24.47], [7.27, 2.85, 17.596], [6.577, 3.256, 22.995], [8.264, 8.699, 20.391], [1.327, 3.262, 22.996], [3.398, 0.054, 18.75], [6.192, 1.476, 19.287], [7.988, 1.511, 22.514], [1.949, 2.139, 18.504], [7.946, 3.259, 24.472], [2.871, 4.765, 20.33], [3.986, 8.505, 24.093], [9.237, 8.509, 24.098], [5.399, 10.098, 19.401], [6.573, 6.756, 22.995], [9.24, 5.008, 24.099], [2.692, 6.761, 24.463], [3.992, 1.506, 24.095], [4.127, 2.977, 20.183], [3.286, 8.727, 17.057], [6.575, 10.257, 22.995], [0.208, 8.511, 22.708], [8.016, 3.694, 14.856], [6.764, 10.178, 20.961], [10.083, 2.327, 14.78], [6.95, 5.058, 18.729], [9.24, 1.511, 24.099], [2.743, 8.741, 20.424], [0.21, 1.514, 22.708], [2.738, 5.006, 22.51], [1.322, 6.76, 22.992], [5.776, 2.023, 14.995], [1.497, 10.29, 20.86], [0.208, 5.01, 22.706], [4.582, 2.958, 17.512], [6.282, 0.357, 15.586], [2.492, 2.174, 15.352], [9.896, 4.03, 16.816], [4.529, 8.131, 19.669], [8.667, 2.528, 16.442], [4.118, 10.344, 20.971], [9.82, 6.055, 14.928], [5.865, 5.164, 15.695], [0.441, 0.392, 15.348], [6.005, 3.956, 14.31], [9.852, 7.617, 20.184], [5.03, 7.564, 17.053], [5.057, 10.482, 17.032], [1.669, 8.226, 13.828], [3.119, 7.652, 12.662], [1.664, 10.0, 13.657], [6.104, 7.222, 15.039], [7.992, 7.758, 15.732], [5.89, 9.469, 14.501], [8.132, 0.626, 15.831], [9.99, 4.261, 14.396], [9.828, 5.14, 19.382], [10.111, 7.194, 17.281], [2.687, 7.808, 15.422], [5.677, 3.44, 18.905]]}, "structure_after_r2SCAN": {"cell_angstrom": [10.5, 10.5, 30.0], "elements": "O O O O O Si Si Si Si O Si Si O O O O O O O O Si Si O O Si Si O O O O Si O O Si Si O O Si O O Si Si Si Si O Si O O O O O O Si Si O O O Si O O O O O Si O O O O O Si O O Hf O Hf Hf Hf Hf O O O O O O O O O O O Hf O O O O O O O O O O O O O O Hf Hf Hf O O O O O Hf Hf Hf O O O O O Hf Hf Hf Hf Hf Hf O Hf O Hf Hf O O O O O Hf Hf O O Hf O O O O Ta O O O Ta O O O Gd Ta O O O Ta O O Gd O O O Ta O O O Ta", "tags": "01101001111001001110010101100011110000111111101110000111000000000011100122111121112121122122212112121221121221212121121212212222112211112122211211111111111111111111111111", "positions_angstrom": [[1.5, 6.109, 8.81], [0.216, 1.363, 11.902], [9.402, 9.601, 12.137], [9.453, 1.032, 5.484], [0.042, 8.717, 14.995], [4.208, 8.184, 6.489], [9.647, 2.476, 6.278], [9.559, 7.589, 15.709], [9.68, 8.07, 11.654], [3.899, 9.271, 10.818], [7.426, 4.0, 9.732], [3.072, 6.487, 8.677], [7.533, 4.379, 8.18], [9.729, 4.597, 12.54], [8.498, 3.562, 5.865], [2.8, 2.696, 7.803], [2.239, 1.482, 10.117], [0.941, 3.642, 10.783], [5.639, 7.408, 11.716], [9.347, 2.106, 7.842], [7.524, 4.675, 6.593], [10.014, 4.368, 10.959], [7.769, 8.031, 7.922], [6.185, 3.07, 12.505], [6.704, 9.218, 7.952], [0.095, 6.829, 9.165], [8.265, 7.266, 11.774], [3.265, 4.152, 5.718], [8.193, 6.123, 6.209], [9.105, 8.671, 5.682], [1.492, 2.22, 11.346], [4.12, 3.988, 14.05], [9.263, 0.479, 9.935], [6.589, 1.946, 11.464], [9.963, 10.041, 5.995], [0.976, 9.902, 5.476], [5.645, 8.907, 6.767], [2.952, 1.328, 8.667], [5.634, 0.648, 11.293], [2.461, 2.491, 12.606], [6.905, 6.374, 11.74], [4.084, 7.733, 11.326], [9.34, 0.596, 11.519], [2.674, 3.301, 14.013], [9.863, 5.669, 10.016], [2.338, 2.895, 6.246], [8.012, 1.342, 12.02], [3.632, 6.692, 10.179], [6.9, 5.33, 10.515], [3.351, 7.867, 7.842], [0.69, 3.065, 6.114], [9.98, 10.101, 7.617], [4.397, 5.188, 6.356], [4.983, 10.26, 10.118], [5.984, 9.203, 9.399], [6.672, 5.651, 13.191], [5.934, 4.643, 6.153], [2.359, 10.478, 6.091], [3.961, 5.355, 7.925], [3.424, 9.337, 5.669], [2.252, 0.192, 7.723], [2.692, 1.472, 5.496], [4.458, 0.77, 8.931], [8.807, 7.499, 6.815], [10.143, 7.243, 7.678], [4.354, 6.725, 5.742], [10.331, 8.106, 10.142], [8.825, 3.467, 10.363], [6.535, 2.673, 9.986], [9.003, 0.622, 8.399], [7.481, 0.161, 7.969], [0.334, 7.43, 12.589], [4.09, 5.103, 23.825], [5.24, 3.352, 24.25], [8.267, 5.106, 20.118], [2.866, 1.49, 20.139], [8.093, 1.538, 20.132], [0.345, 3.399, 18.422], [10.49, 3.362, 24.254], [10.121, 1.694, 17.366], [1.668, 3.298, 20.582], [2.032, 8.236, 18.34], [2.798, 3.359, 24.201], [6.959, 3.53, 20.544], [5.56, 5.103, 22.436], [1.783, 5.053, 18.508], [9.416, 2.962, 19.827], [5.559, 8.605, 22.434], [10.486, 10.36, 24.249], [5.91, 6.93, 18.536], [8.044, 10.359, 24.2], [8.086, 8.609, 22.242], [5.561, 1.606, 22.431], [7.043, 6.82, 20.511], [2.795, 10.356, 24.197], [1.999, 6.836, 20.536], [9.197, 10.475, 19.762], [2.839, 1.611, 22.242], [2.501, 10.352, 16.161], [2.837, 8.61, 22.237], [4.67, 5.363, 19.124], [5.237, 10.355, 24.246], [5.234, 6.853, 24.249], [6.994, 8.708, 18.618], [3.381, 1.535, 16.928], [1.425, 10.361, 22.724], [0.563, 6.771, 18.775], [8.088, 5.107, 22.244], [10.486, 6.858, 24.25], [1.463, 4.392, 14.192], [8.043, 6.862, 24.2], [7.449, 2.889, 17.562], [6.678, 3.355, 22.724], [8.329, 8.758, 20.15], [1.428, 3.362, 22.726], [3.464, 0.138, 18.544], [6.236, 1.56, 19.139], [8.09, 1.611, 22.243], [2.103, 2.238, 18.268], [8.047, 3.359, 24.201], [2.96, 4.86, 20.091], [4.088, 8.604, 23.822], [9.338, 8.608, 23.828], [5.497, 10.171, 19.165], [6.674, 6.855, 22.725], [9.341, 5.108, 23.828], [2.794, 6.86, 24.193], [4.093, 1.605, 23.825], [4.211, 3.094, 19.985], [3.333, 8.719, 16.932], [6.676, 10.356, 22.724], [0.309, 8.61, 22.438], [8.039, 3.699, 14.805], [6.874, 10.249, 20.703], [10.126, 2.376, 14.623], [7.038, 5.178, 18.495], [9.342, 1.61, 23.829], [2.826, 8.856, 20.186], [0.311, 1.614, 22.438], [2.839, 5.105, 22.24], [1.423, 6.859, 22.721], [5.789, 2.034, 14.956], [1.6, 10.403, 20.616], [0.309, 5.109, 22.436], [4.704, 3.015, 17.315], [6.354, 0.347, 15.43], [2.491, 2.231, 15.242], [10.043, 4.045, 16.56], [4.538, 8.243, 19.302], [8.758, 2.487, 16.301], [4.214, 10.424, 20.73], [9.853, 6.178, 14.909], [5.931, 5.222, 15.622], [0.664, 0.48, 15.063], [6.073, 3.981, 14.259], [9.742, 7.385, 20.126], [5.074, 7.611, 16.82], [5.231, 10.503, 16.945], [1.7, 8.152, 13.758], [3.186, 7.547, 12.659], [1.815, 9.913, 13.459], [6.113, 7.286, 14.811], [7.99, 7.906, 15.585], [5.853, 9.528, 14.3], [8.211, 0.653, 15.671], [10.062, 4.361, 14.416], [9.861, 5.153, 18.972], [10.066, 7.423, 17.23], [2.628, 7.725, 15.398], [5.778, 3.538, 18.721]]}, "run_times": ["melt and quench of 2 cells with the learned potential PET-MAD, 64 runs (170 atoms): 2,797 to 6,468 s each on 4 vCPUs (AMD EPYC, Intel Xeon).", "r²SCAN relaxation in VASP, 127 runs (170 atoms): 1,144 to 11,300 s each on 16 vCPUs (AMD EPYC, Intel Xeon).", "HSE06 single point in VASP, 4 runs (170 atoms): 1,618 to 2,633 s each on 16 vCPUs (AMD EPYC)."]}